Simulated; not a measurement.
{"series": "on β-Si₃N₄(0001) with 6.0 NH₂ and 6.0 NH per nm²: first SiH₃(NiPr₂) binds at N–H and loses NiPr₂ as HNiPr₂; and in this step the radical R takes a hydrogen from the grafted group's central atom", "what_changes": "the radical R", "about": "These values are gathered from the members' own records, and the series may have further members that aren't given here. A pair of members is compared in the methods that have both. The methods disagree on it if two put it in opposite orders, each by more than any stated margin, and it's otherwise too close to tell if one is within that margin. Signs are counted likewise. A percentage is null where the mean size is within the margin. Agreement between methods doesn't show that they're right.", "quantities": [{"quantity": "the barrier from the lowest earlier minimum on the surface to the saddle, in eV", "methods_and_checks": ["Plane-wave PAW DFT on slabs in VASP 6.6.1, with no zero-point terms. A learned potential proposed the structures, r²SCAN+rVV10 converged them, and any other method is a single point on those. This sort of step hasn't been checked against measurements. Where 17 of our saddles' energies from the gas were set against experiments, mostly for small molecules on silicon and metals, r²SCAN+rVV10 was off by 0.38 eV on average (70% of their mean size), and too low in 16. On the same structures the error was 0.30 eV (55%) in rev-vdW-DF2, 0.28 eV (51%) in RPBE. These checks, and any counts of repeated searches, are from calculations in our DFT code, another code. On our DFT code's structures for 81 cases, VASP's barriers and energies differed from that code's by a mean 0.016 eV in r²SCAN+rVV10 (1.4% of their mean size), by 0.009 eV or less in HSE06-D3(BJ) and RPBE (under 1%), and by 0.031 eV in rev-vdW-DF2 (3%). In the 38 quickest of 64 cases that were repeated whole, r²SCAN+rVV10's values differed by a median 0.013 eV (1%). But three of those searches ended with another path or site, and had values up to fourfold, or 1.5 eV, apart. RPBE has no dispersion term, so can put a state that dispersion binds, as it does a large adsorbed molecule, far too high. The methods' agreement is therefore also counted without it. A value “on a cluster” is a hybrid's on the slab, corrected to the named method on a cluster that is cut from it, and so isn't independent of that hybrid's."], "members": [{"member": "N", "note": "Its radical was aimed by rule, with no wider search.", "r²SCAN+rVV10": 0.37, "HSE06-D3(BJ)": 0.41, "rev-vdW-DF2": 0.24, "RPBE": 0.21}, {"member": "NH₂", "note": "Its radical was aimed by rule, with no wider search.", "r²SCAN+rVV10": 0.01, "CCSD(T) on a cluster": 0.13, "HSE06-D3(BJ)": 0.03, "rev-vdW-DF2": -0.06, "RPBE": -0.02, "ωB97M-V on a cluster": 0.1}], "agreement": {"margin": 0.03, "all methods but RPBE and CCSD(T) on a cluster and ωB97M-V on a cluster": {"on_each_member's_sign": {"agree": 1, "disagree": 0, "too_close_to_tell": 1}, "on_each_pair's_order": {"agree": 1, "disagree": 0}}, "all methods": {"on_each_member's_sign": {"agree": 1, "disagree": 1}, "on_each_pair's_order": {"agree": 1, "disagree": 0}}, "HSE06-D3(BJ) against r²SCAN+rVV10": {"on_each_member's_sign": {"agree": 1, "disagree": 0, "too_close_to_tell": 1}, "on_each_pair's_order": {"agree": 1, "disagree": 0}, "mean_difference": 0.03, "mean_absolute_difference_as_percent_of_the_mean_size": 15.8, "mean_absolute_difference_in_changes_between_members_as_percent_of_their_mean_size": 5.6}, "rev-vdW-DF2 against r²SCAN+rVV10": {"on_each_member's_sign": {"agree": 1, "disagree": 0, "too_close_to_tell": 1}, "on_each_pair's_order": {"agree": 1, "disagree": 0}, "mean_difference": -0.1, "mean_absolute_difference_as_percent_of_the_mean_size": 52.6, "mean_absolute_difference_in_changes_between_members_as_percent_of_their_mean_size": 16.7}, "RPBE against r²SCAN+rVV10": {"on_each_member's_sign": {"agree": 1, "disagree": 0, "too_close_to_tell": 1}, "on_each_pair's_order": {"agree": 1, "disagree": 0}, "mean_difference": -0.095, "mean_absolute_difference_as_percent_of_the_mean_size": 50.0, "mean_absolute_difference_in_changes_between_members_as_percent_of_their_mean_size": 36.1}}}, {"quantity": "the largest rise on the whole way from the reactants to the products, any desorption included, in eV", "methods_and_checks": ["Plane-wave PAW DFT on slabs in VASP 6.6.1, with no zero-point terms. A learned potential proposed the structures, r²SCAN+rVV10 converged them, and any other method is a single point on those. This sort of step hasn't been checked against measurements. Where 17 of our saddles' energies from the gas were set against experiments, mostly for small molecules on silicon and metals, r²SCAN+rVV10 was off by 0.38 eV on average (70% of their mean size), and too low in 16. On the same structures the error was 0.30 eV (55%) in rev-vdW-DF2, 0.28 eV (51%) in RPBE. These checks, and any counts of repeated searches, are from calculations in our DFT code, another code. On our DFT code's structures for 81 cases, VASP's barriers and energies differed from that code's by a mean 0.016 eV in r²SCAN+rVV10 (1.4% of their mean size), by 0.009 eV or less in HSE06-D3(BJ) and RPBE (under 1%), and by 0.031 eV in rev-vdW-DF2 (3%). In the 38 quickest of 64 cases that were repeated whole, r²SCAN+rVV10's values differed by a median 0.013 eV (1%). But three of those searches ended with another path or site, and had values up to fourfold, or 1.5 eV, apart. RPBE has no dispersion term, so can put a state that dispersion binds, as it does a large adsorbed molecule, far too high. The methods' agreement is therefore also counted without it. A value “on a cluster” is a hybrid's on the slab, corrected to the named method on a cluster that is cut from it, and so isn't independent of that hybrid's."], "members": [{"member": "N", "note": "Its radical was aimed by rule, with no wider search.", "r²SCAN+rVV10": 0.39, "HSE06-D3(BJ)": 0.41, "rev-vdW-DF2": 0.29, "RPBE": 0.25}, {"member": "NH₂", "note": "Its radical was aimed by rule, with no wider search.", "r²SCAN+rVV10": 0.22, "CCSD(T) on a cluster": 0.16, "HSE06-D3(BJ)": 0.2, "rev-vdW-DF2": 0.19, "RPBE": 0.02, "ωB97M-V on a cluster": 0.16}], "agreement": {"margin": 0.03, "all methods but RPBE and CCSD(T) on a cluster and ωB97M-V on a cluster": {"on_each_member's_sign": {"agree": 2, "disagree": 0}, "on_each_pair's_order": {"agree": 1, "disagree": 0}}, "all methods": {"on_each_member's_sign": {"agree": 1, "disagree": 0, "too_close_to_tell": 1}, "on_each_pair's_order": {"agree": 1, "disagree": 0}}, "HSE06-D3(BJ) against r²SCAN+rVV10": {"on_each_member's_sign": {"agree": 2, "disagree": 0}, "on_each_pair's_order": {"agree": 1, "disagree": 0}, "mean_difference": 0.0, "mean_absolute_difference_as_percent_of_the_mean_size": 6.6, "mean_absolute_difference_in_changes_between_members_as_percent_of_their_mean_size": 23.5}, "rev-vdW-DF2 against r²SCAN+rVV10": {"on_each_member's_sign": {"agree": 2, "disagree": 0}, "on_each_pair's_order": {"agree": 1, "disagree": 0}, "mean_difference": -0.065, "mean_absolute_difference_as_percent_of_the_mean_size": 21.3, "mean_absolute_difference_in_changes_between_members_as_percent_of_their_mean_size": 41.2}, "RPBE against r²SCAN+rVV10": {"on_each_member's_sign": {"agree": 1, "disagree": 0, "too_close_to_tell": 1}, "on_each_pair's_order": {"agree": 1, "disagree": 0}, "mean_difference": -0.17, "mean_absolute_difference_as_percent_of_the_mean_size": 55.7, "mean_absolute_difference_in_changes_between_members_as_percent_of_their_mean_size": 35.3}}}, {"quantity": "the saddle's energy from the gas, in eV", "methods_and_checks": ["Plane-wave PAW DFT on slabs in VASP 6.6.1, with no zero-point terms. A learned potential proposed the structures, r²SCAN+rVV10 converged them, and any other method is a single point on those. This sort of step hasn't been checked against measurements. Where 17 of our saddles' energies from the gas were set against experiments, mostly for small molecules on silicon and metals, r²SCAN+rVV10 was off by 0.38 eV on average (70% of their mean size), and too low in 16. On the same structures the error was 0.30 eV (55%) in rev-vdW-DF2, 0.28 eV (51%) in RPBE. These checks, and any counts of repeated searches, are from calculations in our DFT code, another code. On our DFT code's structures for 81 cases, VASP's barriers and energies differed from that code's by a mean 0.016 eV in r²SCAN+rVV10 (1.4% of their mean size), by 0.009 eV or less in HSE06-D3(BJ) and RPBE (under 1%), and by 0.031 eV in rev-vdW-DF2 (3%). In the 38 quickest of 64 cases that were repeated whole, r²SCAN+rVV10's values differed by a median 0.013 eV (1%). But three of those searches ended with another path or site, and had values up to fourfold, or 1.5 eV, apart. RPBE has no dispersion term, so can put a state that dispersion binds, as it does a large adsorbed molecule, far too high. The methods' agreement is therefore also counted without it. A value “on a cluster” is a hybrid's on the slab, corrected to the named method on a cluster that is cut from it, and so isn't independent of that hybrid's."], "members": [{"member": "N", "note": "Its radical was aimed by rule, with no wider search.", "r²SCAN+rVV10": 0.25, "HSE06-D3(BJ)": 0.33, "rev-vdW-DF2": 0.09, "RPBE": 0.25}, {"member": "NH₂", "note": "Its radical was aimed by rule, with no wider search.", "r²SCAN+rVV10": -0.15, "CCSD(T) on a cluster": 0.05, "HSE06-D3(BJ)": -0.1, "rev-vdW-DF2": -0.25, "RPBE": 0.0, "ωB97M-V on a cluster": 0.01}], "agreement": {"margin": 0.03, "all methods but RPBE and CCSD(T) on a cluster and ωB97M-V on a cluster": {"on_each_member's_sign": {"agree": 2, "disagree": 0}, "on_each_pair's_order": {"agree": 1, "disagree": 0}}, "all methods": {"on_each_member's_sign": {"agree": 1, "disagree": 1}, "on_each_pair's_order": {"agree": 1, "disagree": 0}}, "HSE06-D3(BJ) against r²SCAN+rVV10": {"on_each_member's_sign": {"agree": 2, "disagree": 0}, "on_each_pair's_order": {"agree": 1, "disagree": 0}, "mean_difference": 0.065, "mean_absolute_difference_as_percent_of_the_mean_size": 32.5, "mean_absolute_difference_in_changes_between_members_as_percent_of_their_mean_size": 7.5}, "rev-vdW-DF2 against r²SCAN+rVV10": {"on_each_member's_sign": {"agree": 2, "disagree": 0}, "on_each_pair's_order": {"agree": 1, "disagree": 0}, "mean_difference": -0.13, "mean_absolute_difference_as_percent_of_the_mean_size": 65.0, "mean_absolute_difference_in_changes_between_members_as_percent_of_their_mean_size": 15.0}, "RPBE against r²SCAN+rVV10": {"on_each_member's_sign": {"agree": 1, "disagree": 0, "too_close_to_tell": 1}, "on_each_pair's_order": {"agree": 1, "disagree": 0}, "mean_difference": 0.075, "mean_absolute_difference_as_percent_of_the_mean_size": 37.5, "mean_absolute_difference_in_changes_between_members_as_percent_of_their_mean_size": 37.5}}}, {"quantity": "the adsorption energy, in eV", "methods_and_checks": ["Plane-wave PAW DFT on slabs in VASP 6.6.1, with no zero-point terms. A learned potential proposed the structures, r²SCAN+rVV10 converged them, and any other method is a single point on those. This sort of step hasn't been checked against measurements. Where 17 of our saddles' energies from the gas were set against experiments, mostly for small molecules on silicon and metals, r²SCAN+rVV10 was off by 0.38 eV on average (70% of their mean size), and too low in 16. On the same structures the error was 0.30 eV (55%) in rev-vdW-DF2, 0.28 eV (51%) in RPBE. These checks, and any counts of repeated searches, are from calculations in our DFT code, another code. On our DFT code's structures for 81 cases, VASP's barriers and energies differed from that code's by a mean 0.016 eV in r²SCAN+rVV10 (1.4% of their mean size), by 0.009 eV or less in HSE06-D3(BJ) and RPBE (under 1%), and by 0.031 eV in rev-vdW-DF2 (3%). In the 38 quickest of 64 cases that were repeated whole, r²SCAN+rVV10's values differed by a median 0.013 eV (1%). But three of those searches ended with another path or site, and had values up to fourfold, or 1.5 eV, apart. RPBE has no dispersion term, so can put a state that dispersion binds, as it does a large adsorbed molecule, far too high. The methods' agreement is therefore also counted without it. A value “on a cluster” is a hybrid's on the slab, corrected to the named method on a cluster that is cut from it, and so isn't independent of that hybrid's."], "members": [{"member": "N", "note": "Its radical was aimed by rule, with no wider search.", "r²SCAN+rVV10": -0.12, "HSE06-D3(BJ)": -0.09, "rev-vdW-DF2": -0.15, "RPBE": 0.04}, {"member": "NH₂", "note": "Its radical was aimed by rule, with no wider search.", "r²SCAN+rVV10": -0.16, "CCSD(T) on a cluster": -0.08, "HSE06-D3(BJ)": -0.13, "rev-vdW-DF2": -0.19, "RPBE": 0.02, "ωB97M-V on a cluster": -0.1}], "agreement": {"margin": 0.03, "all methods but RPBE and CCSD(T) on a cluster and ωB97M-V on a cluster": {"on_each_member's_sign": {"agree": 2, "disagree": 0}, "on_each_pair's_order": {"agree": 1, "disagree": 0}}, "all methods": {"on_each_member's_sign": {"agree": 0, "disagree": 1, "too_close_to_tell": 1}, "on_each_pair's_order": {"agree": 0, "disagree": 0, "too_close_to_tell": 1}}, "HSE06-D3(BJ) against r²SCAN+rVV10": {"on_each_member's_sign": {"agree": 2, "disagree": 0}, "on_each_pair's_order": {"agree": 1, "disagree": 0}, "mean_difference": 0.03, "mean_absolute_difference_as_percent_of_the_mean_size": 21.4, "mean_absolute_difference_in_changes_between_members_as_percent_of_their_mean_size": 0.0}, "rev-vdW-DF2 against r²SCAN+rVV10": {"on_each_member's_sign": {"agree": 2, "disagree": 0}, "on_each_pair's_order": {"agree": 1, "disagree": 0}, "mean_difference": -0.03, "mean_absolute_difference_as_percent_of_the_mean_size": 21.4, "mean_absolute_difference_in_changes_between_members_as_percent_of_their_mean_size": 0.0}, "RPBE against r²SCAN+rVV10": {"on_each_member's_sign": {"agree": 0, "disagree": 1, "too_close_to_tell": 1}, "on_each_pair's_order": {"agree": 0, "disagree": 0, "too_close_to_tell": 1}, "mean_difference": 0.17, "mean_absolute_difference_as_percent_of_the_mean_size": 121.4, "mean_absolute_difference_in_changes_between_members_as_percent_of_their_mean_size": 50.0}}}, {"quantity": "the reaction energy, in eV", "methods_and_checks": ["Plane-wave PAW DFT on slabs in VASP 6.6.1, with no zero-point terms. A learned potential proposed the structures, r²SCAN+rVV10 converged them, and any other method is a single point on those. This sort of step hasn't been checked against measurements. Where 17 of our saddles' energies from the gas were set against experiments, mostly for small molecules on silicon and metals, r²SCAN+rVV10 was off by 0.38 eV on average (70% of their mean size), and too low in 16. On the same structures the error was 0.30 eV (55%) in rev-vdW-DF2, 0.28 eV (51%) in RPBE. These checks, and any counts of repeated searches, are from calculations in our DFT code, another code. On our DFT code's structures for 81 cases, VASP's barriers and energies differed from that code's by a mean 0.016 eV in r²SCAN+rVV10 (1.4% of their mean size), by 0.009 eV or less in HSE06-D3(BJ) and RPBE (under 1%), and by 0.031 eV in rev-vdW-DF2 (3%). In the 38 quickest of 64 cases that were repeated whole, r²SCAN+rVV10's values differed by a median 0.013 eV (1%). But three of those searches ended with another path or site, and had values up to fourfold, or 1.5 eV, apart. RPBE has no dispersion term, so can put a state that dispersion binds, as it does a large adsorbed molecule, far too high. The methods' agreement is therefore also counted without it. A value “on a cluster” is a hybrid's on the slab, corrected to the named method on a cluster that is cut from it, and so isn't independent of that hybrid's."], "members": [{"member": "N", "note": "Its radical was aimed by rule, with no wider search.", "r²SCAN+rVV10": 0.27, "HSE06-D3(BJ)": 0.19, "rev-vdW-DF2": 0.15, "RPBE": 0.0}, {"member": "NH₂", "note": "Its radical was aimed by rule, with no wider search.", "r²SCAN+rVV10": -0.88, "CCSD(T) on a cluster": -0.82, "HSE06-D3(BJ)": -0.96, "rev-vdW-DF2": -1.03, "RPBE": -1.01, "ωB97M-V on a cluster": -0.85}], "agreement": {"margin": 0.03, "all methods but RPBE and CCSD(T) on a cluster and ωB97M-V on a cluster": {"on_each_member's_sign": {"agree": 2, "disagree": 0}, "on_each_pair's_order": {"agree": 1, "disagree": 0}}, "all methods": {"on_each_member's_sign": {"agree": 1, "disagree": 0, "too_close_to_tell": 1}, "on_each_pair's_order": {"agree": 1, "disagree": 0}}, "HSE06-D3(BJ) against r²SCAN+rVV10": {"on_each_member's_sign": {"agree": 2, "disagree": 0}, "on_each_pair's_order": {"agree": 1, "disagree": 0}, "mean_difference": -0.08, "mean_absolute_difference_as_percent_of_the_mean_size": 13.9, "mean_absolute_difference_in_changes_between_members_as_percent_of_their_mean_size": 0.0}, "rev-vdW-DF2 against r²SCAN+rVV10": {"on_each_member's_sign": {"agree": 2, "disagree": 0}, "on_each_pair's_order": {"agree": 1, "disagree": 0}, "mean_difference": -0.135, "mean_absolute_difference_as_percent_of_the_mean_size": 23.5, "mean_absolute_difference_in_changes_between_members_as_percent_of_their_mean_size": 2.6}, "RPBE against r²SCAN+rVV10": {"on_each_member's_sign": {"agree": 1, "disagree": 0, "too_close_to_tell": 1}, "on_each_pair's_order": {"agree": 1, "disagree": 0}, "mean_difference": -0.2, "mean_absolute_difference_as_percent_of_the_mean_size": 34.8, "mean_absolute_difference_in_changes_between_members_as_percent_of_their_mean_size": 12.2}}}]}